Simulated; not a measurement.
{"material": "amorphous Ta₀.₉Sm₀.₁O₂.₄ on monolayer WS₂", "family": "amorphous insulators on monolayer channels", "design": {"channel": "WS2", "host": "Ta", "guest": "Sm", "share": 0.1, "nitrogen": 0}, "what": "one periodic stack of amorphous Ta₀.₉Sm₀.₁O₂.₄ and monolayer WS₂, with two interfaces", "formula": "Sm3Ta27W12H8O76S24", "method": "A stack is periodic, with one perfect trigonal prismatic sheet of 12 formula units between the two faces of a film of the insulator. The film was melted and quenched alone by the learned potential PET-MAD, with every mass set to 25 u, and four hydrogens on each face, which extra anions balance (two H₂O in an oxide). Restraints kept it within 21 Å, the anions apart, and each hydrogen on an anion near its face. That potential, with D3's dispersion, laid the sheet on the film and set the stack's height. Then r²SCAN+rVV10 relaxed its atoms for up to about eight steps at Γ, and r²SCAN at one other k-point lined up the sheet and the film's middle by the potentials at their atoms. The insulator's edges are medians over 6 cells of the glass alone, which PET-MAD quenched and r²SCAN relaxed. They are from PBE0 with 1/ε∞ of exact exchange, in one snapshot of PET-MAD's zero-point and 300 K vibrations. The sheet is cut from the 2H crystal, as r²SCAN+rVV10 relaxes that. Its edges are the free sheet's in HSE06, each moved as spin–orbit coupling moves r²SCAN's. The code is our DFT code, but for the crystal, the spin–orbit shifts and the glass's ε∞, which are VASP's.", "check_against_measurements": {"summary": "This method failed its check, against 20 barriers for holes by photoemission on MoS₂ and WS₂ of one or more layers. A change of insulator was 1.31 eV off (root mean square), where 0.5 was allowed and predicting no change gives 1.28. The values were 1.0 eV off, and the worst, one each of TiO₂ and ZnO, 2.5 eV. Three changes of channel on silica were 0.95 eV off, against 0.57. Six conduction edges by internal photoemission were from 0.4 eV too low to 1.4 eV too high. These figures are from before hydrogen was tethered to the anions in the melt. The channel's gap, which the barrier for electrons subtracts, is unchecked, as are the density, the permittivity and the bonds.", "properties": {}}, "known_limit": "Where our DFT code holds a lanthanide's 4f shell in the core, it uses pslibrary's PAW files with an added f projector. That projector was set by agreement with VASP, so a repeat in VASP isn't wholly independent.", "caveats": ["The barriers rest on the dipoles of the film's faces, which the potential and the assumed amount of hydrogen set, and the standard errors leave that out. The potential feels no long-range field, and nothing keeps a film unpolarised. So a stack's barriers are for the film's middle, between faces whose own can differ by 2 eV. An insulator that is grown on a sheet may meet it quite differently, and its screening of the sheet's gap isn't included.", "A stack has a gap if r²SCAN gives it over 0.3 eV at its one k-point. The others are averaged in, and the mean is unsound if they are the majority.", "The learned potential treated Sm as Y. DFT has Sm with its 4f shell in the core, so the edges leave out any 4f levels.", "By our own rule, a cell is partly crystallised if its cations' strongest Bragg peak is over half a perfect crystal's. Glassy ones have 0.15 to 0.4 of it, and some lie between.", "The hybrid's gaps of these glasses can miss those of real films by about 2 eV either way. Silica's is 9.9 eV against a measured 8.9 (Afanas'ev and Stesmans, 2000).", "The quick quench leaves defects in some films, such as molecules of water, or silicon with under four anions."], "this_stack": {"electron_barrier_ev": 1.187, "hole_barrier_ev": 2.397, "r2scan_gap_at_one_k_point_ev": 2.489}, "mean_of_all_stacks": {"electron_barrier_ev": 0.81, "hole_barrier_ev": 2.774, "percent_with_a_gap": 100.0}, "partly_crystallised": false, "strongest_bragg_peak_of_the_cations": 0.296, "closest_pair_across_without_hydrogen": {"atoms": "S–O", "angstrom": 3.0}, "hydrogens_on_no_anion": 0, "quench_ps": 14.1, "structure_from_learned_potential": {"lattice_angstrom": [[10.97, 0.0, 0.0], [-5.485, 9.5, 0.0], [0.0, 0.0, 25.827]], "sites_fractional": [["W", 0.1753, 0.6659, 0.0547], ["S", 0.8421, 0.3331, 0.9943], ["S", 0.8425, 0.3334, 0.1154], ["W", 0.3439, 0.9997, 0.0545], ["S", 0.0088, 0.6665, 0.994], ["S", 0.0091, 0.6669, 0.1153], ["W", 0.1752, 0.1667, 0.0548], ["S", 0.8424, 0.8333, 0.9944], ["S", 0.843, 0.8341, 0.1154], ["W", 0.3421, 0.5012, 0.0554], ["S", 0.0092, 0.1661, 0.9942], ["S", 0.0092, 0.1666, 0.1151], ["W", 0.5089, 0.8331, 0.0549], ["S", 0.1759, 0.4996, 0.9942], ["S", 0.1747, 0.4998, 0.1155], ["W", 0.5102, 0.3337, 0.0554], ["S", 0.1754, 0.9987, 0.9949], ["S", 0.177, 0.9997, 0.1138], ["W", 0.6758, 0.6669, 0.0551], ["S", 0.3438, 0.3353, 0.9959], ["S", 0.342, 0.3331, 0.1155], ["W", 0.8426, 0.9998, 0.0549], ["S", 0.5091, 0.6666, 0.9946], ["S", 0.5093, 0.6675, 0.1157], ["W", 0.6757, 0.1667, 0.0549], ["S", 0.3424, 0.8329, 0.9942], ["S", 0.342, 0.8331, 0.1152], ["W", 0.8426, 0.5, 0.0548], ["S", 0.5093, 0.1675, 0.9945], ["S", 0.5089, 0.1664, 0.1154], ["W", 0.0078, 0.8318, 0.0548], ["S", 0.6756, 0.5001, 0.9947], ["S", 0.6763, 0.5006, 0.1157], ["W", 0.009, 0.3332, 0.0547], ["S", 0.676, 0.0, 0.9945], ["S", 0.6761, 0.0002, 0.1153], ["Ta", 0.9637, 0.8408, 0.8024], ["Ta", 0.0496, 0.9009, 0.2799], ["O", 0.3523, 0.5674, 0.5429], ["Ta", 0.1434, 0.146, 0.835], ["Ta", 0.4572, 0.9535, 0.4519], ["O", 0.7842, 0.5397, 0.3493], ["O", 0.9903, 0.2043, 0.2441], ["O", 0.3811, 0.2988, 0.599], ["O", 0.1489, 0.3538, 0.335], ["Ta", 0.6241, 0.8931, 0.3556], ["O", 0.3626, 0.777, 0.4886], ["O", 0.0572, 0.008, 0.2188], ["Ta", 0.9801, 0.1737, 0.3169], ["O", 0.911, 0.8939, 0.6558], ["O", 0.6724, 0.3181, 0.6487], ["Ta", 0.4229, 0.6475, 0.4676], ["Ta", 0.0969, 0.4216, 0.3935], ["O", 0.1831, 0.0436, 0.5992], ["O", 0.3537, 0.8993, 0.3917], ["O", 0.164, 0.9907, 0.809], ["Ta", 0.4369, 0.45, 0.5532], ["O", 0.4602, 0.5321, 0.7481], ["O", 0.0907, 0.7367, 0.4396], ["O", 0.8309, 0.4854, 0.7254], ["O", 0.6594, 0.3126, 0.4424], ["O", 0.3923, 0.068, 0.4764], ["O", 0.6284, 0.0419, 0.4017], ["O", 0.9694, 0.4913, 0.8618], ["O", 0.428, 0.3014, 0.6948], ["O", 0.0502, 0.0477, 0.3216], ["Ta", 0.6103, 0.7196, 0.7403], ["O", 0.5013, 0.7673, 0.79], ["O", 0.6142, 0.8599, 0.6968], ["Ta", 0.4783, 0.2171, 0.6414], ["Ta", 0.9968, 0.6367, 0.7044], ["O", 0.8836, 0.3171, 0.2984], ["O", 0.3169, 0.4928, 0.653], ["O", 0.1056, 0.616, 0.7609], ["Sm", 0.2642, 0.7953, 0.3234], ["O", 0.8365, 0.6181, 0.4518], ["O", 0.6323, 0.0376, 0.6132], ["O", 0.8982, 0.09, 0.4977], ["O", 0.8918, 0.639, 0.6386], ["O", 0.3892, 0.7771, 0.6182], ["O", 0.6296, 0.0996, 0.7159], ["O", 0.5476, 0.7875, 0.4231], ["O", 0.7693, 0.7684, 0.7792], ["O", 0.2388, 0.1705, 0.8973], ["O", 0.7222, 0.8579, 0.5804], ["O", 0.9023, 0.3039, 0.6628], ["Ta", 0.0701, 0.4238, 0.8019], ["O", 0.2079, 0.246, 0.5273], ["O", 0.6238, 0.012, 0.5021], ["O", 0.8704, 0.747, 0.2583], ["O", 0.213, 0.9036, 0.2633], ["O", 0.2716, 0.2628, 0.7834], ["O", 0.7839, 0.0257, 0.3189], ["O", 0.4598, 0.323, 0.5049], ["O", 0.0651, 0.3633, 0.4676], ["O", 0.1427, 0.1948, 0.6873], ["O", 0.0798, 0.2844, 0.8416], ["O", 0.2397, 0.5792, 0.8326], ["O", 0.8689, 0.7471, 0.548], ["O", 0.9236, 0.4338, 0.4106], ["O", 0.145, 0.9428, 0.5114], ["Ta", 0.0116, 0.7492, 0.5068], ["O", 0.3236, 0.8844, 0.8281], ["O", 0.1071, 0.5957, 0.6526], ["Ta", 0.2505, 0.5851, 0.6142], ["Ta", 0.7783, 0.7238, 0.6166], ["O", 0.952, 0.9976, 0.8347], ["O", 0.743, 0.4416, 0.5384], ["Ta", 0.3192, 0.7419, 0.7889], ["Sm", 0.8961, 0.4377, 0.5942], ["O", 0.0136, 0.7988, 0.7337], ["O", 0.9394, 0.2191, 0.3872], ["O", 0.3998, 0.0386, 0.6691], ["Ta", 0.7793, 0.2833, 0.7121], ["Ta", 0.7412, 0.0298, 0.5597], ["O", 0.1626, 0.4112, 0.7438], ["O", 0.6787, 0.7516, 0.345], ["O", 0.9506, 0.712, 0.8465], ["O", 0.0395, 0.7784, 0.3403], ["O", 0.5418, 0.5657, 0.4836], ["O", 0.8437, 0.2511, 0.543], ["O", 0.48, 0.8351, 0.3106], ["Ta", 0.7199, 0.633, 0.3048], ["Ta", 0.4975, 0.929, 0.6712], ["O", 0.5752, 0.5104, 0.2698], ["Ta", 0.0411, 0.2605, 0.5285], ["Ta", 0.3057, 0.1216, 0.5334], ["Ta", 0.3065, 0.3661, 0.7215], ["Ta", 0.054, 0.0672, 0.6355], ["Sm", 0.7961, 0.2131, 0.452], ["O", 0.3491, 0.8072, 0.7187], ["Ta", 0.6631, 0.4518, 0.4799], ["O", 0.6686, 0.6625, 0.6782], ["O", 0.1173, 0.5881, 0.3567], ["O", 0.0983, 0.4215, 0.5765], ["O", 0.2918, 0.5274, 0.4211], ["Ta", 0.9604, 0.6187, 0.3905], ["O", 0.9545, 0.1262, 0.5935], ["O", 0.0534, 0.6394, 0.5459], ["O", 0.4458, 0.1216, 0.5731], ["O", 0.8821, 0.3089, 0.7747], ["O", 0.6018, 0.5637, 0.5852], ["H", 0.8068, 0.3169, 0.3167], ["H", 0.016, 0.1443, 0.2241], ["H", 0.112, 0.0139, 0.1885], ["H", 0.8629, 0.3068, 0.2618], ["H", 0.9571, 0.5764, 0.8541], ["H", 0.2715, 0.9362, 0.822], ["H", 0.2722, 0.2448, 0.923], ["H", 0.0233, 0.5169, 0.8935]]}, "structure_after_r2scan": {"lattice_angstrom": [[10.97, 0.0, 0.0], [-5.485, 9.5, 0.0], [0.0, 0.0, 25.827]], "sites_fractional": [["W", 0.202, 0.6703, 0.0576], ["S", 0.8685, 0.3369, 0.9966], ["S", 0.8687, 0.3367, 0.1183], ["W", 0.3696, 0.0033, 0.0575], ["S", 0.0352, 0.6699, 0.9968], ["S", 0.0351, 0.67, 0.1184], ["W", 0.2017, 0.17, 0.0572], ["S", 0.8685, 0.8364, 0.9965], ["S", 0.868, 0.8366, 0.1183], ["W", 0.3688, 0.5044, 0.0577], ["S", 0.0349, 0.1702, 0.9965], ["S", 0.0351, 0.1709, 0.1175], ["W", 0.5355, 0.8367, 0.0576], ["S", 0.2022, 0.504, 0.9966], ["S", 0.2016, 0.5035, 0.1184], ["W", 0.5361, 0.3368, 0.0578], ["S", 0.2019, 0.002, 0.9971], ["S", 0.2028, 0.0034, 0.1175], ["W", 0.7019, 0.67, 0.0575], ["S", 0.3699, 0.3383, 0.9976], ["S", 0.3684, 0.3367, 0.1182], ["W", 0.8685, 0.0032, 0.0573], ["S", 0.5354, 0.6703, 0.9968], ["S", 0.5356, 0.6703, 0.1185], ["W", 0.7021, 0.1701, 0.0575], ["S", 0.3689, 0.8367, 0.9967], ["S", 0.369, 0.8366, 0.1184], ["W", 0.8685, 0.5034, 0.0576], ["S", 0.5355, 0.1701, 0.9967], ["S", 0.536, 0.1701, 0.1184], ["W", 0.0345, 0.8361, 0.0576], ["S", 0.7021, 0.5034, 0.9968], ["S", 0.7022, 0.5037, 0.1185], ["W", 0.0353, 0.3372, 0.0573], ["S", 0.7018, 0.0033, 0.9966], ["S", 0.7024, 0.0036, 0.1183], ["Ta", 0.9559, 0.8367, 0.8018], ["Ta", 0.0428, 0.9149, 0.2782], ["O", 0.3495, 0.5656, 0.5435], ["Ta", 0.134, 0.1404, 0.8367], ["Ta", 0.4449, 0.9456, 0.4504], ["O", 0.7812, 0.5485, 0.3464], ["O", 0.9801, 0.2104, 0.2427], ["O", 0.379, 0.2988, 0.5979], ["O", 0.1366, 0.3636, 0.3342], ["Ta", 0.6193, 0.898, 0.3558], ["O", 0.3479, 0.7726, 0.4894], ["O", 0.0525, 0.0225, 0.2169], ["Ta", 0.9716, 0.1845, 0.3157], ["O", 0.9063, 0.8878, 0.6552], ["O", 0.661, 0.3141, 0.6486], ["Ta", 0.4108, 0.6463, 0.4678], ["Ta", 0.0831, 0.4272, 0.3943], ["O", 0.1868, 0.0503, 0.601], ["O", 0.3426, 0.8909, 0.39], ["O", 0.1558, 0.9855, 0.8098], ["Ta", 0.4346, 0.4471, 0.551], ["O", 0.4528, 0.5221, 0.7466], ["O", 0.0857, 0.7509, 0.4376], ["O", 0.8223, 0.4822, 0.7254], ["O", 0.6404, 0.3257, 0.4285], ["O", 0.3869, 0.0667, 0.4747], ["O", 0.6177, 0.0428, 0.4027], ["O", 0.9596, 0.4876, 0.862], ["O", 0.4075, 0.2838, 0.6948], ["O", 0.0444, 0.0613, 0.3207], ["Ta", 0.6, 0.7124, 0.7394], ["O", 0.4884, 0.7545, 0.7893], ["O", 0.6071, 0.8585, 0.6986], ["Ta", 0.4665, 0.2086, 0.6413], ["Ta", 0.9892, 0.6323, 0.7043], ["O", 0.8672, 0.3197, 0.2949], ["O", 0.3032, 0.4822, 0.6541], ["O", 0.0972, 0.6096, 0.7609], ["Sm", 0.2591, 0.7963, 0.3161], ["O", 0.8297, 0.6287, 0.4494], ["O", 0.6243, 0.0293, 0.6135], ["O", 0.8901, 0.0833, 0.4965], ["O", 0.8852, 0.6365, 0.6391], ["O", 0.3823, 0.768, 0.6189], ["O", 0.6154, 0.0957, 0.7155], ["O", 0.5334, 0.788, 0.4231], ["O", 0.7613, 0.7625, 0.7767], ["O", 0.222, 0.1633, 0.9008], ["O", 0.7173, 0.8527, 0.5801], ["O", 0.8911, 0.2967, 0.6641], ["Ta", 0.0585, 0.4167, 0.8031], ["O", 0.2047, 0.2439, 0.5248], ["O", 0.6103, 0.0048, 0.5031], ["O", 0.8641, 0.762, 0.2571], ["O", 0.2046, 0.9169, 0.2601], ["O", 0.2621, 0.2588, 0.7856], ["O", 0.7774, 0.032, 0.3197], ["O", 0.4586, 0.3216, 0.5038], ["O", 0.0514, 0.3593, 0.4681], ["O", 0.1266, 0.1868, 0.69], ["O", 0.0676, 0.2774, 0.8421], ["O", 0.2267, 0.5728, 0.8341], ["O", 0.8607, 0.7388, 0.5474], ["O", 0.921, 0.4511, 0.4151], ["O", 0.1411, 0.9409, 0.5142], ["Ta", 0.0063, 0.7488, 0.506], ["O", 0.3138, 0.8764, 0.8287], ["O", 0.0991, 0.5907, 0.6522], ["Ta", 0.2407, 0.576, 0.6141], ["Ta", 0.7712, 0.7209, 0.6159], ["O", 0.9424, 0.9926, 0.8338], ["O", 0.7455, 0.4208, 0.5241], ["Ta", 0.3072, 0.7334, 0.7892], ["Sm", 0.8863, 0.4357, 0.5936], ["O", 0.0091, 0.7959, 0.7335], ["O", 0.9245, 0.231, 0.3858], ["O", 0.3861, 0.0263, 0.6663], ["Ta", 0.7676, 0.2783, 0.7125], ["Ta", 0.731, 0.024, 0.5589], ["O", 0.1539, 0.4064, 0.7452], ["O", 0.6752, 0.7573, 0.3468], ["O", 0.9395, 0.7066, 0.8457], ["O", 0.0337, 0.7911, 0.3382], ["O", 0.5299, 0.5621, 0.4805], ["O", 0.8352, 0.2379, 0.5454], ["O", 0.4821, 0.8422, 0.3082], ["Ta", 0.7149, 0.6425, 0.3034], ["Ta", 0.4865, 0.9209, 0.6708], ["O", 0.5692, 0.5213, 0.2685], ["Ta", 0.0326, 0.2506, 0.527], ["Ta", 0.303, 0.1211, 0.5329], ["Ta", 0.2935, 0.3577, 0.7222], ["Ta", 0.049, 0.0628, 0.6365], ["Sm", 0.7796, 0.2281, 0.4547], ["O", 0.3394, 0.8005, 0.719], ["Ta", 0.6552, 0.456, 0.4731], ["O", 0.6519, 0.6567, 0.6747], ["O", 0.1022, 0.5915, 0.3547], ["O", 0.091, 0.4147, 0.5758], ["O", 0.2778, 0.5285, 0.4213], ["Ta", 0.9557, 0.632, 0.3884], ["O", 0.9525, 0.1194, 0.5924], ["O", 0.0506, 0.6382, 0.5435], ["O", 0.4441, 0.1211, 0.5716], ["O", 0.8707, 0.3042, 0.7751], ["O", 0.605, 0.5538, 0.5807], ["H", 0.7876, 0.3147, 0.313], ["H", 0.0095, 0.1517, 0.2232], ["H", 0.1228, 0.0385, 0.191], ["H", 0.8466, 0.3076, 0.2583], ["H", 0.943, 0.5692, 0.8532], ["H", 0.2642, 0.9305, 0.8218], ["H", 0.2896, 0.249, 0.9182], ["H", 0.0236, 0.5245, 0.8911]]}, "definitions": "The barrier for holes is the channel's valence edge less the insulator's, and that for electrons is the insulator's conduction edge less the channel's. By our own rule, the glass's valence edge passes over one filled level for every 20 anions, which in oxides usually puts it 0.2 to 0.7 eV under the highest, and with nitrogen can put it further. Its conduction edge passes over up to as many empty levels that are spread over fewer than ten atoms.", "run_times": ["r²SCAN and HSE06 on the channel in our DFT code, 2 runs (3 to 12 atoms): 22 to 28 s each on 16 vCPUs (AMD EPYC, Intel Xeon).", "melt, quench and vibrations of the glass with PET-MAD, 6 runs (102 atoms): 1,715 to 2,418 s each on 4 vCPUs (AMD EPYC).", "r²SCAN relaxation of the glass in our DFT code, 6 runs (102 atoms): 250 to 516 s each on 16 vCPUs (AMD EPYC, Intel Xeon).", "levels of the glass in our DFT code, once with HSE06 and twice with dielectric-dependent PBE0, 6 runs (102 atoms): 305 to 469 s each on 16 vCPUs (AMD EPYC, Intel Xeon).", "melt and quench of the film with PET-MAD, 16 runs (114 atoms): 1,420 to 2,032 s each on 4 vCPUs (AMD EPYC).", "relaxation of the sheet on the film with PET-MAD and D3, 16 runs (150 atoms): 316 to 597 s each on 4 vCPUs (AMD EPYC).", "r²SCAN+rVV10 relaxation of the stack in our DFT code, 16 runs (150 atoms): 61 to 243 s each on 16 vCPUs (AMD EPYC, Intel Xeon)."]}